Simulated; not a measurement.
{"material": "amorphous Sn₃₈Zn₃₇Ga₂₅ oxide", "family": "amorphous oxide semiconductors", "design": {"base": "Zn", "second": "Sn", "second_percent": 38, "third": "Ga", "third_percent": 25, "fourth": null, "fourth_percent": 0}, "nominal_atomic_percent": {"Ga": 9.98, "O": 60.08, "Sn": 15.17, "Zn": 14.77}, "method": "One cell of this glass, which learned potentials quenched from the melt and DFT then relaxed. One cell's values scatter about the glass's. Springs kept the hot anions from pairing. So fast a quench leaves more disorder than a real glass has, and the composition may really crystallise or unmix. VASP then calculated the cells in r²SCAN+rVV10 at one k-point, without spin. A cell counts as relaxed if no force is over 0.15 eV/Å. A learned potential proposes how the ions follow a strain or a field, and directions in which it slides are pinned. That can leave one cell's modulus a fifth too high. The moduli are Voigt's averages, an upper bound. Neighbours are counted within 1.32 times the cation's usual distance to its three nearest anions, and their means are over the cations. The mean bond length averages each kind of bond's median. The formation energy is from the elements' crystals and molecules, whose runs had their own cutoff and k-meshes, with no correction. The electrons' responses are plain r²SCAN's. ε∞ is from our DFT code, by perturbation theory on a 3×3×3 mesh, with the cells as VASP had relaxed them. The ions' part of κ is VASP's, with Born charges from a finite field at one k-point. The spectrum is VASP's, of independent electrons on a 3×3×3 mesh, with the empty bands raised by HSE06's shift. Tauc's line is fitted where α is 30,000 to 200,000 per cm, and no gap is given where it ends well below the cells' lowest transitions. The index is at 633 nm, from our DFT code's ε∞, with that spectrum's dispersion.", "check_against_measurements": {"summary": "Against measurements on dense films and bulk glasses of oxides and oxynitrides, this method's mean error, and its root-mean-square error in a change, were: density 1% low and 5% (45 cases); Young's modulus 18% low and 21% (29 cases); index 1% high and 3% (34 cases); dielectric constant κ 3% low and 37% (76 cases); Tauc gap 13% low and 23% (31 cases, and 1 with no value). Over amorphous materials of all sorts, they were 1% high and 2% for 50 bond lengths, and 1% high and 13% for 53 coordination numbers. No formation energy or thermal conductivity was compared. Those cases had ε∞ from VASP's finite field at one k-point, so the index and κ with our DFT code's ε∞ haven't been compared with measurements.", "properties": {"density": {"bar": "met", "least_change_taken_as_resolved": "12%"}, "Young's modulus": {"bar": "missed, with an error in a change of 21% (23% among films), against a bar of 11% and 64% for predicting no change", "least_change_taken_as_resolved": "26%"}, "refractive index": {"bar": "missed, with an error in a change of 4.1% among films, against a bar of 3.5% and 19% for predicting no change", "least_change_taken_as_resolved": "7%"}, "dielectric constant κ": {"bar": "missed, with an error in a change of 37% (45% among films), against a bar of 15% and 90% for predicting no change", "least_change_taken_as_resolved": "57%"}, "mean bond length": {"bar": "missed, with an error in a change of 2.7% among films, against a bar of 2% and 22% for predicting no change", "least_change_taken_as_resolved": "4%"}, "mean coordination number": {"bar": "missed, with an error in a change of 13% (15% among films), against a bar of 10% and 69% for predicting no change", "least_change_taken_as_resolved": "17%"}}}, "atoms_in_the_cell": {"Ga": 10, "O": 60, "Sn": 15, "Zn": 15}, "density_g_per_cm3": 6.065, "youngs_modulus_gpa": 116.56, "mean_coordination": 5.05, "mean_bond_length_angstrom": 2.009, "formation_energy_ev_per_atom": -1.775, "static_dielectric_constant": 14.836, "refractive_index": 2.072, "bulk_modulus_gpa": 112.256, "shear_modulus_gpa": 43.92, "electronic_dielectric_constant": 4.104, "hse06_gap_between_levels_at_gamma_ev": 2.437, "failures": [], "structure_from_the_learned_potential": {"cubic_cell_side_angstrom": 10.685, "positions_angstrom": {"Ga": [[3.849, 8.433, 7.564], [3.82, 4.356, 7.028], [7.567, 6.507, 0.156], [0.741, 8.657, 8.804], [1.261, 3.632, 9.161], [8.854, 1.902, 3.695], [5.778, 6.426, 8.541], [0.33, 7.869, 5.55], [1.128, 5.985, 3.366], [0.502, 10.056, 3.221]], "O": [[8.379, 1.291, 5.402], [7.889, 6.593, 4.604], [3.422, 4.561, 0.073], [4.897, 3.104, 1.659], [0.587, 10.221, 1.294], [5.455, 7.661, 7.002], [10.359, 8.347, 3.564], [7.55, 6.57, 7.754], [5.68, 9.29, 1.957], [0.437, 9.888, 5.295], [7.139, 3.127, 0.344], [2.277, 1.354, 5.045], [8.124, 4.164, 6.416], [10.409, 3.576, 0.643], [10.034, 5.643, 3.066], [8.449, 9.447, 1.797], [7.637, 9.215, 4.535], [10.265, 3.209, 5.111], [4.199, 5.647, 2.858], [5.321, 4.472, 8.162], [1.543, 8.058, 10.37], [1.604, 5.937, 1.533], [9.371, 8.281, 6.36], [8.095, 3.602, 3.506], [4.857, 7.863, 4.234], [1.993, 4.367, 3.732], [6.828, 10.594, 10.094], [2.386, 9.787, 3.019], [7.038, 6.701, 2.003], [1.304, 7.785, 7.295], [9.724, 8.844, 9.349], [7.464, 9.738, 7.228], [3.895, 6.99, 8.841], [3.642, 10.654, 0.529], [7.402, 1.22, 2.677], [4.864, 1.966, 9.484], [3.961, 7.766, 0.8], [2.124, 4.06, 7.624], [3.236, 9.621, 6.263], [8.791, 5.265, 9.955], [10.339, 5.866, 6.139], [1.784, 7.167, 4.551], [1.751, 2.096, 10.008], [2.202, 2.239, 2.152], [10.33, 0.804, 7.151], [3.363, 5.999, 6.422], [5.978, 5.61, 10.327], [6.652, 7.942, 9.926], [4.602, 3.473, 5.608], [10.183, 3.574, 8.411], [10.479, 1.169, 3.237], [4.692, 0.463, 3.994], [1.045, 5.471, 9.673], [3.072, 1.447, 7.438], [1.657, 10.257, 8.573], [5.916, 1.425, 6.697], [4.398, 9.777, 8.856], [7.903, 2.307, 8.33], [9.309, 7.143, 0.966], [9.43, 1.247, 0.04]], "Sn": [[7.287, 7.851, 6.178], [3.187, 0.814, 9.363], [5.183, 7.335, 2.364], [8.862, 3.022, 10.027], [2.743, 6.458, 10.397], [3.165, 4.04, 2.097], [8.532, 7.831, 2.972], [10.445, 5.543, 0.64], [9.09, 4.905, 4.722], [1.604, 0.24, 6.634], [4.229, 1.494, 5.691], [9.342, 2.537, 6.832], [5.286, 9.385, 10.658], [5.312, 3.704, 10.313], [9.053, 10.215, 6.022]], "Zn": [[1.151, 2.563, 3.998], [0.532, 1.556, 0.936], [1.474, 5.803, 6.925], [6.684, 3.07, 2.317], [9.132, 5.504, 7.83], [6.4, 3.324, 6.81], [6.448, 10.389, 3.471], [3.458, 0.779, 2.436], [2.28, 9.247, 1.073], [3.703, 6.278, 4.655], [6.393, 0.923, 8.472], [7.936, 0.463, 0.956], [7.91, 9.17, 9.01], [9.874, 9.17, 0.524], [3.57, 9.275, 4.406]]}}, "structure_relaxed_by_dft": {"cubic_cell_side_angstrom": 10.655, "positions_angstrom": {"Ga": [[3.775, 8.343, 7.509], [3.826, 4.363, 7.019], [7.545, 6.48, 0.167], [0.736, 8.635, 8.785], [1.267, 3.628, 9.157], [8.817, 1.902, 3.67], [5.77, 6.413, 8.54], [0.339, 7.851, 5.53], [1.141, 5.989, 3.371], [0.505, 10.029, 3.213]], "O": [[8.355, 1.302, 5.388], [7.881, 6.586, 4.594], [3.386, 4.519, 0.047], [4.861, 3.078, 1.661], [0.59, 10.196, 1.288], [5.443, 7.638, 6.995], [10.346, 8.291, 3.556], [7.551, 6.559, 7.747], [5.677, 9.255, 1.942], [0.426, 9.869, 5.27], [7.116, 3.103, 0.349], [2.261, 1.358, 5.019], [8.109, 4.169, 6.391], [10.388, 3.55, 0.649], [10.027, 5.598, 3.025], [8.445, 9.452, 1.816], [7.628, 9.205, 4.525], [10.246, 3.216, 5.1], [4.205, 5.617, 2.835], [5.333, 4.457, 8.146], [1.531, 8.036, 10.355], [1.626, 5.899, 1.534], [9.352, 8.268, 6.368], [8.068, 3.615, 3.481], [4.885, 7.828, 4.241], [2.01, 4.37, 3.751], [6.792, 10.555, 10.059], [2.389, 9.76, 3.012], [7.03, 6.68, 2.014], [1.35, 7.771, 7.278], [9.68, 8.788, 9.316], [7.43, 9.728, 7.213], [3.875, 6.935, 8.824], [3.638, 10.628, 0.534], [7.363, 1.229, 2.663], [4.849, 1.947, 9.444], [3.944, 7.734, 0.802], [2.124, 4.053, 7.608], [3.218, 9.6, 6.235], [8.757, 5.234, 9.952], [10.339, 5.878, 6.085], [1.826, 7.186, 4.531], [1.746, 2.079, 9.988], [2.177, 2.243, 2.147], [10.297, 0.804, 7.135], [3.374, 6.022, 6.419], [5.936, 5.585, 10.343], [6.615, 7.903, 9.897], [4.593, 3.481, 5.578], [10.156, 3.58, 8.381], [10.442, 1.171, 3.214], [4.68, 0.473, 3.975], [1.012, 5.469, 9.655], [3.059, 1.455, 7.414], [1.627, 10.246, 8.549], [5.899, 1.411, 6.653], [4.34, 9.713, 8.823], [7.871, 2.301, 8.296], [9.29, 7.142, 0.967], [9.4, 1.224, 0.014]], "Sn": [[7.261, 7.831, 6.167], [3.173, 0.798, 9.332], [5.174, 7.31, 2.36], [8.833, 3.007, 9.996], [2.727, 6.432, 10.372], [3.133, 4.036, 2.076], [8.505, 7.828, 2.967], [10.407, 5.519, 0.676], [9.067, 4.9, 4.697], [1.598, 0.246, 6.607], [4.208, 1.501, 5.668], [9.319, 2.538, 6.812], [5.25, 9.347, 10.615], [5.293, 3.677, 10.284], [9.019, 10.194, 6.008]], "Zn": [[1.143, 2.57, 3.98], [0.52, 1.547, 0.943], [1.477, 5.782, 6.911], [6.641, 3.071, 2.323], [9.127, 5.487, 7.818], [6.393, 3.311, 6.788], [6.42, 10.365, 3.452], [3.453, 0.792, 2.421], [2.28, 9.215, 1.082], [3.713, 6.228, 4.636], [6.371, 0.898, 8.423], [7.891, 0.472, 0.943], [7.877, 9.143, 8.991], [9.855, 9.153, 0.516], [3.579, 9.235, 4.389]]}}, "run_times": ["r²SCAN response to a field in our DFT code, 4 runs (98 to 100 atoms): 29 to 42 s each on one H100."]}